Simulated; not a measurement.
{"formula": "Mo2GaC", "space_group": "P6_3/mmc", "property": "pair of antisites", "of": {"defect": "Ga and Mo on each other's sites", "ends_as": "another defect, in which an exchanged atom lies far from the site that it was given", "charge": 0}, "method": {"name": "r²SCAN supercell, relaxed in a fixed cell", "program": "dft", "known_error": "It wasn't checked against measurement; in seven tests a larger cell changed it by up to 0.34 eV, and may change it by more where the two atoms aren't neighbours or leave their sites."}, "notes": ["Two nearby atoms of unlike elements, from among Ga and Mo, were exchanged in a supercell of 96 atoms that repeats every 10.6 Å, and all atoms were relaxed in the fixed cell."], "structure": {"cell": {"a": 3.056, "c": 13.09}, "sites": [["Mo", "4f", "1/3", "2/3", 0.5889], ["Ga", "2c", "1/3", "2/3", 0.25], ["C", "2a", 0, 0, 0]], "relaxed_in": "r²SCAN", "starting_structure": "a calculated one from the Materials Project"}, "values": {"energy_to_exchange_two_nearby_atoms_eV": 2.83}, "ground_state": {"method": "r²SCAN", "program": "dft", "energy_above_hull_meV_per_atom": 46, "magnetic_order": "none"}, "notes_on_the_results": {"notes": ["The pair is Ga–Mo (2.75 Å), whose exchange takes 2.83 eV.", "The exchanged Ga ends 1.1 Å from the site that it was given, so the energy is that of what the swap turns into, and not of a plain pair of antisites. The distances that shorten by 0.4 Å or more, to under 3.6 Å, are 2 Ga–Mo from 3.06 to 2.55 Å, 2 Mo–Mo from 4.11 to 3.35 Å, 1 Ga–Mo from 4.22 to 3.12 Å and 2 Ga–Ga from 4.11 to 3.34 Å. Besides, 1 Ga and 1 Mo move by 0.9 to 1.1 Å.", "The final run's finer k-points raised the swap's energy by 0.15 eV, which is included. A learned potential (PET-OMat) gave DFT its first guess, and found no other low minimum by pushing the atoms around this pair, leaving aside any in which it goes back."]}, "run_times": {"this_property": ["The learned potential PET-OMat, relaxations of a supercell with an antisite pair (96 atoms, 1 defect position): 53 s on 16 vCPUs (Intel Xeon).", "r²SCAN relaxation in a fixed cell (96 atoms, 18 k-points, 7 steps): 6 s on one H100 GPU.", "r²SCAN relaxation in a fixed cell (96 atoms, 18 k-points, 5 steps): 1.9 min on 16 vCPUs (AMD EPYC).", "r²SCAN single point, 3 runs (96 atoms): from 6 s (18 k-points, spin-polarised) to 13 s (180 k-points) on one H100 GPU, summing to 25 s.", "r²SCAN single point, 2 runs (8 atoms): 6 s (216 k-points) and 24 s (2,160 k-points) on 4 vCPUs (Intel Xeon).", "Together these used 47 vCPU-minutes and 32 s of an H100.", "Its runs, timed or not, include those on the perfect crystal."]}}